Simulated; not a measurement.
{"formula": "Rb3KHg2F9", "space_group": "P-3m1", "property": "magnetic ground state among collinear orders", "method": {"name": "r²SCAN", "program": "dft", "known_error": "On oxides and halides that come out as metals without a U in our tests, it told rightly whether a magnet has a net moment or is an antiferromagnet in 25 of 44, and gave moments to 32 of 38 that have no magnetic order. Its competing phases and elements may have used any of our builds. Put on one zero, their energies agreed within 0.13 meV per atom in nine of ten, but about one magnetic run in fifty ended in another state."}, "notes": ["The moments are spins alone, and a site's is that within a sphere whose radius is about 0.4 of its atom's shortest bond.", "A label such as F1 counts that element's sites, in the structure's order.", "The values with spin–orbit coupling rest on a further run, with no atom moved and the spins started along c. All the others leave it out.", "Without a U, r²SCAN can turn an insulating oxide or halide with moments into a metal.", "r²SCAN can give a metal moments that are too large, or that the real one lacks, and can choose the wrong order."], "caution": "Some of these results are doubtful; see the notes after them.", "structure": {"cell": {"a": 6.462, "c": 7.982}, "sites": [["Rb", "1a", 0, 0, 0], ["Rb", "2d", "1/3", "2/3", 0.3425], ["K", "1b", 0, 0, 0.5], ["Hg", "2d", "1/3", "2/3", 0.8433], ["F", "3e", 0.5, 0, 0], ["F", "6i", 0.1729, 0.8271, 0.6897]], "relaxed_in": "r²SCAN", "starting_structure": "a calculated one from the Alexandria database"}, "values": {"magnetic_order": "ferromagnetic", "kind_of_order_is_decided_in_this_method": false, "net_moment_μB_per_formula_unit": 1.0, "magnetisation_T": 0.04, "site_moments_μB": {"Hg": 0.17, "F1": 0.1, "F2": 0.06}, "spin_polarisation_at_fermi_level_percent": -100, "whole_band_gap_of_the_insulating_spin_eV": 3.09, "with_spin_orbit": {"sizes_of_spin_moments_μB": {"Hg": 0.17}, "net_spin_moment_μB_per_formula_unit": 0.97}, "without_it_on_the_same_k_points": {"sizes_of_spin_moments_μB": {"Hg": 0.17}, "net_spin_moment_μB_per_formula_unit": 1.0}, "list_of_orders": [{"order": "spins opposed in all of the Hg–Hg pairs at 6.63 Å", "energy_meV_per_magnetic_atom": -0.4}, {"order": "parallel spins", "energy_meV_per_magnetic_atom": 0}, {"order": "no moments", "energy_meV_per_magnetic_atom": 39}]}, "ground_state": {"method": "r²SCAN", "program": "dft", "energy_above_hull_meV_per_atom": 14}, "notes_on_the_results": {"notes": ["By their coarse meshes of k-points, the list's energies can be several meV off.", "The polarisation is averaged over about 0.1 eV, and is negative since it favours the minority spin.", "The magnetic order is undecided, since the lowest states are too close to rank with confidence. One of them has opposed spins and no net moment, and the values are for another. The pairs that F bridges at over 140° are Hg–F–Hg at 4.49 Å (180°).", "This is the lowest state found from nine collinear starts. The list's distances and energies, per Hg, are from rougher runs with fewer k-points, on the structure relaxed from parallel spins. With the full k-points, and relaxed only where that promised a gain, the best other state lies 0.8 meV per Hg higher.", "The Hg ions lie on a symmetry axis and, by a rough count from the net moment, may have their d level partly filled, and no run started from a Jahn–Teller distortion that alternates from ion to ion. So r²SCAN could have missed a gap that needs such a distortion, or an order of the orbitals or charges.", "The ground state's Fermi level lies about 0.2 eV below a gap of about 2.7 eV, with 1 hole between them for every 15 atoms. It is a half-metal, with its gap in the majority spin."]}}